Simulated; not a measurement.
{"formula": "YBi2NiO6", "space_group": "R3", "property": "dielectric response", "method": {"name": "r²SCAN+U (U = 2.4 eV on Ni) finite displacements for the vibrations and the Born charges, by forces and Berry phases, and HSE06 perturbation theory for the electronic permittivity, at 0 K, in its magnetic order", "program": "dft", "known_error": "In our tests of this method on magnetic insulators in which HSE06 gave a value, most of them with a U, the electronic permittivity was typically 5% from the measured one (12 crystals, whose mean errors reached 10%), and the static one typically 7% (15, many measured at room temperature, whose mean errors reached 21%)."}, "notes": ["Perturbation theory here doesn't take r²SCAN with spin, so the electronic permittivity is HSE06's, on the same structure.", "r²SCAN can greatly overstate the polar distortion of a salt of Pb or Bi, and the frequencies and the static permittivity may then be well off.", "The indices and the reflectance, at normal incidence, hold well below the gap and above the vibrations, and the polarisability is by Clausius and Mossotti's relation. A single permittivity is a mean over directions, and the single index and the reflectance follow from the mean electronic permittivity. The principal indices are listed lowest first, and the birefringence is their spread.", "Tensors have x along a and y in the plane of a and b, and a Born tensor is that of the atom at its site's listed position, with a row for each direction of the field. An element's sites are numbered in the structure's order.", "The listed frequencies are harmonic, at Γ and transverse, with each degenerate set given once. Stability away from Γ wasn't calculated.", "The static permittivity is for a cell that keeps its shape, so it leaves out any part from a piezoelectric strain.", "The values leave out spin–orbit coupling.", "The remaining notes are on the crystal's structure and ground state.", "In our tests on oxides of divalent Mn or Ni, the gap in r²SCAN with a U was mostly too narrow, by up to 1.8 eV.", "r²SCAN+U can choose the wrong magnetic order, or give one to a crystal that really has none."], "caution": "Some of these results are doubtful; see the notes after them.", "structure": {"cell": {"a": 5.719, "c": 14.776}, "sites": [["Y", "3a", 0, 0, 0], ["Bi", "3a", 0, 0, 0.2144], ["Bi", "3a", 0, 0, 0.7256], ["Ni", "3a", 0, 0, 0.5113], ["O", "9b", 0.0155, 0.726, 0.6058], ["O", "9b", 0.0207, 0.4038, 0.778]], "relaxed_in": "r²SCAN+U (U = 2.4 eV on Ni)", "starting_structure": "a calculated one from the Alexandria database"}, "values": {"static_permittivity": 37.5, "electronic_permittivity": 6.46, "ionic_permittivity": 31.0, "refractive_index": 2.54, "principal_refractive_indices": [2.474, 2.575, 2.575], "birefringence": 0.101, "reflectance_below_the_gap": 0.189, "electronic_polarisability_Å3_per_formula_unit": 21.5, "static_permittivity_tensor": [[41.8, 0, 0], [0, 41.8, 0], [0, 0, 28.8]], "electronic_permittivity_tensor": [[6.63, 0, 0], [0, 6.63, 0], [0, 0, 6.12]], "born_charges_e": [{"site": "Y", "mean": 3.9, "tensor": [[3.82, -0.65, 0], [0.65, 3.82, 0], [0, 0, 4.05]]}, {"site": "Bi1", "mean": 4.8, "tensor": [[4.81, -0.88, 0], [0.88, 4.81, 0], [0, 0, 4.78]]}, {"site": "Bi2", "mean": 4.91, "tensor": [[5.09, 1.0, 0], [-1.0, 5.09, 0], [0, 0, 4.54]]}, {"site": "Ni", "mean": 1.91, "tensor": [[1.8, 0.23, 0], [-0.23, 1.8, 0], [0, 0, 2.12]]}, {"site": "O1", "mean": -2.62, "tensor": [[-2.54, 0.1, -0.55], [0.08, -2.74, -1.09], [-0.63, -0.95, -2.58]]}, {"site": "O2", "mean": -2.55, "tensor": [[-1.93, 0.04, 0.4], [-0.15, -3.15, -0.75], [0.61, -0.89, -2.58]]}], "infrared_active_frequencies_cm-1": [89, 109, 153, 158, 210, 224, 228, 229, 256, 284, 297, 305, 371, 388, 415, 460, 475, 562], "permittivity_that_each_adds": [12.7, 0.31, 2.43, 1.86, 1.92, 1.82, 0.66, 1.01, 5.35, 0.05, 0.13, 1.78, 0.42, 0.04, 0.16, 0.36, 0.0, 0.0], "other_optical_frequencies_cm-1": [], "highest_polar_longitudinal_frequency_cm-1": 565}, "ground_state": {"method": "r²SCAN+U", "program": "dft", "energy_above_hull_meV_per_atom": 143, "magnetic_order": "antiferromagnetic", "kind_of_order_is_decided_in_this_method": false}, "notes_on_the_results": {"notes": ["Of the 31.0 that the ions add to the mean permittivity, 12.7 comes from the vibration at 89 cm⁻¹ (kinetic energy 77% Bi and 14% O) and 5.35 from that at 256 cm⁻¹ (79% O and 17% Ni). The polar vibrations' mean frequency, weighted by what each adds and taken over inverse squares, is 124 cm⁻¹.", "The lowest optical vibration's kinetic energy is 77% Bi and 14% O, and the highest one's 100% O.", "Where the gap without exact exchange is narrow or closed, as it is here, HSE06's electronic permittivity can be far off.", "For comparison, the crystal was relaxed again and calculated wholly in PBEsol, with a U of 6.2 eV on Ni. Its volume there is 0.7% smaller. Its gap on the k-mesh is then 0.19 eV. That gives a mean electronic permittivity of 10.28 and a static one of 34.4, with the lowest vibration at 99 cm⁻¹. That relaxation, and any run in PBEsol with phonons or Berry phases, count in this record's times, but not in its values.", "The remaining notes are on the crystal's structure and ground state.", "The magnetic order is undecided, since the lowest states are too close to rank with confidence.", "The gap depends on the order: in r²SCAN+U and on the same k-points, another state, with a net moment of 3.0 μB per formula unit, has a gap that is 0.06 eV narrower."]}, "run_times": {"this_property": ["r²SCAN+U finite-difference Γ-point phonons with their ground state (20 atoms, 196 k-points, spin-polarised): 44 min on 16 vCPUs (Intel Xeon).", "r²SCAN+U single point with Berry-phase polarisation, 21 runs (20 atoms, 7×7×7 k-mesh, spin-polarised): 85 s to 3.7 min each on 16 vCPUs (Intel Xeon), summing to 55 min.", "HSE06 single point (20 atoms, 32 k-points, spin-polarised): 4.6 min on 16 vCPUs (Intel Xeon).", "HSE06 DFPT permittivity and Born charges with their ground state (20 atoms, 32 k-points, further k-points of its own for the field's response, spin-polarised): 9.4 min on 32 vCPUs (Intel Xeon).", "PBEsol+U single point, 4 runs (20 atoms, spin-polarised): from 7 s (25 k-points, light settings) to 18 s (32 k-points) on 4 vCPUs (Intel Xeon), summing to 50 s.", "PBEsol+U single point, 2 runs (20 atoms, spin-polarised): 22 s (196 k-points) and 30 s (200 k-points) on 16 vCPUs (Intel Xeon).", "PBEsol+U search for the lowest filling of the orbitals, 2 runs (20 atoms, 16 k-points, spin-polarised, light settings): 15 to 45 s each on 4 vCPUs (Intel Xeon).", "PBEsol+U relaxation (20 atoms, 64 k-points, spin-polarised, 8 steps): 19 s on 16 vCPUs (Intel Xeon).", "PBEsol+U single point with band energies, 2 runs (20 atoms, 196 k-points, spin-polarised): 48 s (bands at 99 k-points) and 57 s (bands at 41 k-points) on 16 vCPUs (Intel Xeon).", "PBEsol+U DFPT Γ-point phonons, permittivity and Born charges with their ground state (20 atoms, 196 k-points, further k-points of its own for the field's response, spin-polarised): 14 min on 16 vCPUs (Intel Xeon).", "Together these used 38 vCPU-hours."]}}